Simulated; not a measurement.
{"subject": "Segregation of Zn to the coincidence interface of Rh(111) with β-Si3N4(0001)", "series": ["Guests at the coincidence interface of Rh(111) with β-Si3N4(0001), in which the guest changes", "Zn at the interfaces of Rh (fcc), in which the other material or the faces that meet changes"], "method": "Plane-wave PAW r²SCAN, at a cutoff of 510 eV, with no spin–orbit coupling, zero-point energy or entropy. The periodic cell has 293 sites and one guest for every 1.56 nm² of the interface, 13.4 Å from its images. Its size is fixed, and its second interface, whose atoms are held, is 10.7 Å away across the Rh. The learned potential PET-MAD proposed forms at the interface from 33 starts. r²SCAN relaxed 7 of those forms, mostly the likeliest to be lowest. The perfect crystal, in a cell of 108 sites, was searched likewise. The starts had the guest both on sites and in holes, and an atom that it replaces goes to the perfect crystal. A guest beside a vacancy wasn't tried, and a large one may lie lower there. Nor was it tried on the sites of the Si3N4 or inside that, where it may lie lower. Relaxations ran to 0.015 eV/Å, looser than the program's default, on 2 k-points with a Gaussian smearing of 0.25 eV. Each energy is a single point on 19 k-points, at a smearing of 0.15 eV, with a search for lower electronic states, extrapolated to no smearing. In those the program solves a few k-points and interpolates to the rest, which isn't its default, and the search's trials take a coarser mesh. The other cells' meshes are about as dense. The other methods are such single points on r²SCAN's lowest structures, scaled to their own volume of Rh: PBEsol (480 eV, lengths × 0.9943) and RPBE (480 eV, lengths × 1.0142). Neighbours are an element's atoms up to 1.25 times as far as its nearest. A segregation energy is a form's energy less that of the guest's lowest form in the perfect crystal, so a negative one means that the interface binds it. Whether the guest would dissolve or precipitate isn't tested.", "known_errors": "In our tests on 6 cases at interfaces, twice the area moved the lowest segregation energy by 0.04 eV on average (8% of the mean size, and at most 0.11 eV), and the change in the work of separation by 0.07 eV on average (8% of the mean size, and at most 0.18 eV). Harder searches on other potentials found a form over 0.05 eV lower, in the bulk or at the interface, in none of 20 random cases, and on the faces in 4 of 20. None of those tests had a compound wire or SiO2. ", "lab_check": "Too few measurements could be compared to pass or fail our segregation energies at interfaces. Against the only one, a loosely measured enthalpy at Al's interface with Al₂O₃, r²SCAN bound the guest too weakly, by 57% of the measured size.", "clean_interface": {"method": "r²SCAN", "surface_cells_of_wire_and_partner": [25, 3], "angle_between_their_shortest_lattice_vectors_deg": 30.0, "wire_strain_percent": 0, "partner_principal_strains_percent": [2.0, 2.0], "wire_thickness_A": 10.7, "partner_thickness_A": 12.0, "wire_atoms_in_a_full_layer": 25, "wire_atoms_added_at_the_interface": 0, "wires_outer_layers": [{"atoms": 25, "spacing_from_the_partners_first_layer_A": 1.95}], "pairs_across_the_interface": {"Rh-N": {"shortest_A": 2.08, "within_2.56_A": {"pairs_per_nm2": 11.5, "mean_A": 2.2}}, "Rh-Si": {"shortest_A": 2.26, "within_3.04_A": {"pairs_per_nm2": 19.2, "mean_A": 2.67}}}, "work_of_separation_J_m2": 2.5, "work_of_parting_one_layer_within_the_wire_J_m2": 3.88, "found_by": "learned potentials' searches over translations and the number of the wire's atoms, with the lowest forms relaxed in r²SCAN. The orientation and termination were chosen, and the interface was kept sharp."}, "in_the_perfect_crystal": [{"form": "in place of Rh", "r²SCAN": {"site_without_the_guest": {"neighbours": "12 Rh at a mean 2.69 Å", "Voronoi_volume_A3": 13.7}, "guest_to_neighbours_A": {"Rh": [2.69, 2.69, 2.69, 2.69, 2.69, 2.69, 2.69, 2.69, 2.69, 2.69, 2.69, 2.69]}, "guest_Voronoi_volume_A3": 13.7, "largest_move_of_the_host_A": 0.01, "guest_Bader_charge_e": 0.52}}], "at_the_interface": [{"form": "in place of Rh, 1.0 Å from the plane (the roomiest site)", "such_places_per_nm2": 1.92, "r²SCAN": {"site_without_the_guest": {"neighbours": "9 Rh at a mean 2.67 Å, 2 Si at a mean 3.23 Å and 5 N at a mean 3.43 Å", "Voronoi_volume_A3": 15.2}, "guest_to_neighbours_A": {"Rh": [2.6, 2.62, 2.66, 2.67, 2.69, 2.69, 2.7, 2.7, 2.71], "N": [3.04, 3.1, 3.63, 3.69], "Si": [3.04, 3.55]}, "guest_Voronoi_volume_A3": 15.3, "largest_move_of_the_host_A": 0.07, "guest_Bader_charge_e": 0.53, "segregation_energy_eV": -0.54}}, {"form": "in place of Rh, 1.1 Å from the plane", "such_places_per_nm2": 0.64, "r²SCAN": {"site_without_the_guest": {"neighbours": "9 Rh at a mean 2.64 Å and 4 N at a mean 3.22 Å", "Voronoi_volume_A3": 15.1}, "guest_to_neighbours_A": {"Rh": [2.52, 2.53, 2.53, 2.66, 2.67, 2.67, 2.76, 2.76, 2.76], "N": [3.17, 3.18, 3.18, 3.27]}, "guest_Voronoi_volume_A3": 15.1, "largest_move_of_the_host_A": 0.03, "guest_Bader_charge_e": 0.52, "segregation_energy_eV": -0.52}}, {"form": "in place of Rh, 3.2 Å from the plane", "such_places_per_nm2": 0.64, "r²SCAN": {"site_without_the_guest": {"neighbours": "12 Rh at a mean 2.69 Å", "Voronoi_volume_A3": 13.8}, "guest_to_neighbours_A": {"Rh": [2.67, 2.67, 2.67, 2.68, 2.68, 2.68, 2.69, 2.69, 2.69, 2.72, 2.72, 2.72]}, "guest_Voronoi_volume_A3": 13.8, "largest_move_of_the_host_A": 0.02, "guest_Bader_charge_e": 0.55, "segregation_energy_eV": -0.4}}, {"form": "in place of Rh, 3.2 Å from the plane", "such_places_per_nm2": 1.92, "r²SCAN": {"site_without_the_guest": {"neighbours": "12 Rh at a mean 2.69 Å", "Voronoi_volume_A3": 13.8}, "guest_to_neighbours_A": {"Rh": [2.61, 2.65, 2.66, 2.66, 2.68, 2.69, 2.7, 2.71, 2.71, 2.72, 2.72, 2.78]}, "guest_Voronoi_volume_A3": 13.8, "largest_move_of_the_host_A": 0.04, "guest_Bader_charge_e": 0.54, "segregation_energy_eV": -0.31}}, {"form": "in place of Rh, 3.3 Å from the plane", "such_places_per_nm2": 1.92, "r²SCAN": {"site_without_the_guest": {"neighbours": "12 Rh at a mean 2.69 Å", "Voronoi_volume_A3": 13.8}, "guest_to_neighbours_A": {"Rh": [2.61, 2.62, 2.63, 2.64, 2.65, 2.68, 2.68, 2.71, 2.71, 2.72, 2.78, 2.92]}, "guest_Voronoi_volume_A3": 13.8, "largest_move_of_the_host_A": 0.03, "guest_Bader_charge_e": 0.51, "segregation_energy_eV": -0.29}}, {"form": "in place of Rh, 3.2 Å from the plane", "such_places_per_nm2": 1.92, "r²SCAN": {"site_without_the_guest": {"neighbours": "12 Rh at a mean 2.69 Å", "Voronoi_volume_A3": 13.8}, "guest_to_neighbours_A": {"Rh": [2.58, 2.63, 2.63, 2.65, 2.68, 2.68, 2.7, 2.7, 2.73, 2.79, 2.79, 2.8]}, "guest_Voronoi_volume_A3": 13.8, "largest_move_of_the_host_A": 0.03, "guest_Bader_charge_e": 0.51, "segregation_energy_eV": -0.23}}, {"form": "in place of Rh, 1.0 Å from the plane (the tightest site)", "such_places_per_nm2": 1.92, "r²SCAN": {"site_without_the_guest": {"neighbours": "1 N at a mean 2.08 Å, 1 Si at a mean 2.40 Å and 9 Rh at a mean 2.69 Å", "Voronoi_volume_A3": 12.8}, "guest_to_neighbours_A": {"N": [2.08], "Si": [2.47], "Rh": [2.53, 2.61, 2.63, 2.64, 2.66, 2.74, 2.74, 2.75, 2.85]}, "guest_Voronoi_volume_A3": 12.8, "largest_move_of_the_host_A": 0.05, "guest_Bader_charge_e": 0.61, "segregation_energy_eV": 0.22}}], "lowest_form": {"segregation_energy_eV": {"r²SCAN": -0.54, "RPBE": -0.53}, "agreement": "The methods agree on the sign. In r²SCAN and RPBE the interface binds the guest. They span 0.01 eV, or 2% of the largest."}, "cohesion": {"method": "The cell is parted between its two materials by 13 Å of vacuum, with a dipole correction, and relaxed. The change in the work of separation is the guest's energy on the faces less that in its lowest form at the interface (Rice and Wang's measure), so a positive one strengthens it and a negative one embrittles it. This is ideal brittle parting, with no plasticity, and it matters only as far as the guest gathers there. r²SCAN relaxed 4 of the potential's forms on the faces. The two materials stay joined at the cell's second interface.", "lab_check": "This sort missed its lab check, of the sign of a guest's effect on adhesion. With the guest in the lowest form that counted on either face, r²SCAN (in some cases r²SCAN+rVV10) had the right sign in 12 of 13 cases where it lowers a measured adhesion, and in 6 of 11 where it raises one (3 of 11 before we found values on oxides' faces unsound, and stopped counting them). With the guest kept on the wire's face those were 9 of 13 and 9 of 11. Most of the measurements are loose, and a bare face can be far more reactive than a real one.", "doubts": ["Some of these results are doubtful; see the notes after them."], "with_the_guest_on_the_face_of_the_wire": {"form": "in place of Rh, in the outermost plane of the face of Rh", "r²SCAN": {"site_without_the_guest": {"neighbours": "9 Rh at a mean 2.67 Å"}, "guest_to_neighbours_A": {"Rh": [2.7, 2.7, 2.7, 2.7, 2.7, 2.71, 2.74, 2.76, 2.76]}, "largest_move_of_the_host_A": 0.02, "guest_Bader_charge_e": 0.41, "change_in_work_function_eV": -0.02, "segregation_energy_eV": -0.51}, "change_in_work_of_separation_eV_per_guest": {"r²SCAN": 0.03, "RPBE": 0.02}, "at_this_coverage": {"r²SCAN": {"J_m2": 0.0, "percent_of_the_clean_work": 0.1}}, "agreement": "In r²SCAN and RPBE the value is within 0.05 eV of zero."}, "with_the_guest_on_the_face_of_the_other_material": {"form": "added, 1.1 Å beyond the outermost plane of the face of Si3N4", "r²SCAN": {"guest_to_neighbours_A": {"N": [1.98], "Si": [2.33, 2.84]}, "largest_move_of_the_host_A": 0.33, "guest_Bader_charge_e": 0.46, "change_in_work_function_eV": -0.38}, "at_this_coverage": {"r²SCAN": {"J_m2": 0.1, "percent_of_the_clean_work": 3.9}}}, "notes_on_the_results": {"doubts": ["In r²SCAN, on the faces, the cell without the guest is magnetic, which may be an artefact.", "So its faces are metastable, and the value of a guest that disturbs them is unsure by up to about 0.7 eV.", "The bare Si3N4 is rough and soft. "]}}, "structure": {"about": "The lowest form at the interface, relaxed in r²SCAN, in Å, from the guest outwards. The interface is normal to z.", "cell": [[13.437, 0.0, 0.0], [-6.718, 11.637, 0.0], [0.0, 0.0, 22.73]], "atoms": "Zn 0.00 0.00 0.00; Rh 1.24 -2.29 0.03; Rh -1.19 2.33 0.06; Rh 1.35 0.72 -2.18; Rh -1.34 0.77 -2.17; Rh -0.05 -1.61 -2.16; Rh 1.41 2.29 0.02; Rh 2.70 -0.10 0.02; Rh -1.40 -2.31 0.13; Rh -2.71 0.09 -0.01; N 1.23 -1.85 2.07; Si -2.10 -0.84 2.04; N -0.86 2.13 2.09; Si 0.66 -0.91 3.36; N 1.32 0.72 3.30; N -1.09 -0.77 3.44; Rh 0.04 3.09 -2.10; Rh 2.65 -1.62 -2.15; Rh -2.70 -1.58 -2.12; N -3.15 0.59 2.08; Si 0.25 2.11 3.37; Si -2.55 2.29 2.06; N -3.13 -2.20 2.00; Si 1.90 -3.41 2.05; Rh -2.69 3.06 -2.03; Rh 4.04 2.13 0.05; N 3.59 1.94 2.08; Rh -1.36 -0.82 -4.32; Rh 2.73 3.03 -2.15; Rh 0.01 1.51 -4.35; Rh 4.05 0.67 -2.12; Rh 1.33 -0.83 -4.35; Rh 1.33 -3.94 -2.04; Rh 0.08 4.64 0.16; Si 3.06 0.97 3.36; Rh 3.92 -2.51 -0.02; Rh -1.32 -3.92 -2.18; Rh -4.05 0.75 -2.21; Rh -4.05 -2.35 0.15; Rh -0.08 -4.69 0.20; Rh -4.05 2.42 0.19; Si 4.34 -1.43 2.01; N 1.25 3.55 3.45; Si 1.69 4.41 2.02; N 3.82 -0.62 3.44; N 3.68 -3.09 2.07; N 1.11 -1.74 4.85; Rh -2.67 1.51 -4.34; Si -4.94 0.46 2.01; Rh 2.70 1.49 -4.37; Si -2.10 -0.71 4.87; Rh -2.63 4.66 0.21; N -0.70 2.14 4.86; Rh -2.71 -4.64 -0.12; Rh 0.01 -3.15 -4.36; Rh 5.39 -0.13 0.14; Rh 2.86 4.58 -0.01; Rh -5.41 -0.11 -0.13; Rh 2.59 -4.82 0.20; N -3.01 3.20 3.46; N 1.35 -4.26 3.46; N -3.14 0.72 4.85; Si -3.67 -3.00 3.42; Rh -1.34 3.81 -4.32; Rh 1.35 3.83 -4.31; Rh -1.34 5.35 -2.17; Si -2.44 2.34 4.88; Rh 1.38 5.39 -2.13; Rh 4.03 -0.84 -4.32; Rh 2.67 -3.14 -4.32; Rh -4.03 -0.83 -4.34; Rh -2.68 -3.16 -4.35; Rh 5.37 -1.64 -2.13; N -0.77 -5.64 1.97; Rh -5.37 -1.65 -2.18; Si 4.62 3.30 2.06; Rh -4.06 -3.91 -2.18; Rh 4.02 -3.97 -2.21; N -3.15 -2.13 4.86; N 3.45 4.67 2.07; Si 1.81 -3.34 4.87; Si -2.49 -5.35 2.01; N -5.55 2.09 1.97; N 3.57 1.76 4.86; Si 0.62 -0.89 6.29; N -5.39 -0.34 3.47; N -1.13 -0.72 6.31; N -2.95 -4.57 3.48; N 1.33 0.72 6.28; Rh -0.01 -0.06 -6.51; Rh -5.38 3.04 -2.14; N 6.06 -1.64 1.98; Si 0.28 -5.65 3.37; Si 0.29 2.14 6.29; Si 4.28 -1.53 4.87; N 3.56 -3.14 4.84; N -3.14 5.72 1.97; Si 1.81 4.41 4.87; Si 4.68 -4.57 2.00; Si -3.67 4.81 3.37; Si -4.89 0.54 4.88; Rh -4.02 3.81 -4.29; Rh 4.03 3.80 -4.32; Rh -6.67 2.20 0.19; Rh 1.34 2.29 -6.52; Rh -2.67 -0.05 -6.51; Rh -4.02 5.37 -2.15; Rh 2.70 -0.06 -6.51; Rh 5.36 1.50 -4.33; Si 3.08 0.92 6.29; Rh -5.37 4.59 -0.01; Rh -1.35 -2.39 -6.51; Rh 1.36 -5.47 -4.30; Rh -5.39 1.51 -4.36; Rh -6.74 0.73 -2.18; Rh -1.33 2.26 -6.62; Rh 6.70 -2.41 0.16; Rh -1.33 -5.48 -4.36; Rh 1.36 -2.36 -6.62; Rh 5.44 -4.71 -0.12; N 1.32 3.57 6.32; N 3.81 -0.69 6.32; Si 4.61 3.17 4.88; N -0.69 -5.60 4.84; Si -6.07 3.00 3.37; N 3.56 4.59 4.85; Rh 5.38 -3.15 -4.35; N -2.91 3.19 6.31; N 1.32 -4.19 6.31; Si -2.44 -5.44 4.89; N -5.62 2.14 4.84; N -5.39 4.60 3.28; Si -3.64 -2.97 6.30; N 6.03 -1.72 4.85; Rh -3.98 2.27 -6.48; Rh -0.01 4.61 -6.50; Si 7.03 -1.74 3.40; N 1.10 -1.74 7.73; Rh 4.01 -2.36 -6.51; N 5.60 -4.57 3.47; Rh 6.72 -0.82 -4.34; Rh -0.01 -4.69 -6.54; Rh -4.00 -2.39 -6.56; Rh 4.00 2.27 -6.62; N -0.68 2.16 7.74; N -3.15 5.63 4.84; Si -2.11 -0.69 7.76; Rh 4.03 -5.50 -4.36; Rh 6.76 -3.91 -2.18; Si 4.59 -4.57 4.88; N -5.40 -0.31 6.32; N -2.91 -4.57 6.33; Rh 2.68 4.58 -6.51; N -3.15 0.72 7.78; Rh 2.66 -4.67 -6.48; Si 0.29 -5.62 6.28; Rh -2.67 4.60 -6.55; Rh -5.37 -0.04 -6.52; Rh 5.39 -0.05 -6.50; Si -2.44 2.33 7.75; Rh -2.68 -4.72 -6.52; N -3.13 -2.12 7.74; Si 1.83 -3.34 7.75; Si -3.64 4.79 6.29; N 3.59 1.75 7.73; Rh 1.34 0.73 -8.63; Rh -8.04 3.05 -2.04; Rh 0.00 -1.70 -8.69; Rh -6.74 3.83 -4.30; Rh -6.71 5.39 -2.14; Si 4.28 -1.55 7.76; Rh -1.33 0.70 -8.91; Si 1.83 4.41 7.76; N 3.57 -3.16 7.78; N -7.80 3.23 3.46; Rh -7.91 4.55 0.21; Si -4.90 0.53 7.78; Rh -0.09 3.10 -8.69; Si 0.62 -0.88 9.17; Si -6.10 2.99 6.28; N 8.03 -3.17 3.36; N -1.13 -0.69 9.21; N 1.34 0.72 9.20; Si 7.31 -4.76 3.40; Rh 8.10 -4.70 0.15; Rh -2.67 -1.65 -8.83; Si 0.30 2.15 9.17; Rh 2.69 -1.58 -8.91; N -5.39 4.60 6.27; Rh -3.97 0.75 -8.65; Rh -5.38 4.60 -6.44; Si 4.61 3.18 7.75; N -0.69 -5.59 7.73; Si 7.01 -1.74 6.30; N 5.58 -4.59 6.32; Rh 4.11 0.77 -8.69; Rh -6.73 2.26 -6.55; Rh 5.36 -4.71 -6.52; Rh -2.70 3.03 -8.78; Rh 6.71 -2.34 -6.56; Rh 6.71 -5.49 -4.34; Rh 1.36 -3.92 -8.78; Si 3.08 0.91 9.17; N 3.57 4.60 7.78; Rh 8.06 -3.15 -4.43; N 7.72 -5.64 1.97; Rh 2.65 3.05 -8.91; Si -2.44 -5.42 7.78; N -5.62 2.13 7.73; Rh -1.41 -4.03 -8.94; N 6.03 -1.72 7.74; N 1.34 3.57 9.21; N 3.80 -0.70 9.21; N -3.13 5.63 7.73; Si 4.62 -4.57 7.78; N -2.91 3.18 9.19; N 1.33 -4.18 9.18; Rh -5.26 -1.51 -8.66; Rh 3.97 -3.89 -8.65; Si -3.64 -2.95 9.19; Rh -4.01 -4.08 -8.66; Rh 1.29 5.38 -8.83; Rh 5.40 -1.56 -8.83; N -7.85 3.16 6.31; Rh -5.35 3.04 -8.59; Rh -1.40 5.48 -8.94; N -2.91 -4.56 9.22; N -1.07 -0.61 -10.62; N -5.41 -0.31 9.22; N 8.05 -3.16 6.30; Si 0.30 -5.61 9.17; Si 0.67 -0.91 -10.71; N 7.81 -5.62 4.85; Si 7.34 -4.77 6.30; N 1.13 -1.76 10.59; N -0.71 2.14 10.59; N 1.34 0.73 -10.75; Si -2.10 -0.65 10.69; Si 0.25 2.12 -10.71; Rh -4.04 5.41 -8.59; Si -3.63 4.79 9.17; Rh -9.36 5.39 -2.21; Rh -6.61 0.72 -8.94; Si -2.45 2.32 10.65; Si 3.09 0.97 -10.71; N -3.15 -2.04 10.59; N -3.17 0.72 10.76; N 1.39 3.48 -10.62; N 3.70 -0.69 -10.62; Si 1.85 -3.36 10.65; N 3.59 1.79 10.59; Rh -8.09 4.56 -6.48; Rh 8.03 -4.73 -6.56; Si -6.10 2.99 9.17; Rh 6.57 -3.87 -8.66; N -5.38 4.60 9.18; Si -3.58 -2.83 -10.67; Si 4.25 -1.57 10.69; N -2.92 3.26 -10.76; N 1.27 -4.23 -10.76; Si 7.01 -1.74 9.18; Si 1.87 4.39 10.69; Rh 9.40 -5.48 -4.34; N 5.61 -4.59 9.22; N 3.60 -3.18 10.76; Si -4.92 0.52 10.70; N -2.76 -4.37 -10.63; N -0.71 -5.62 10.58; N -5.63 -0.28 -10.63; Si 4.62 3.21 10.65; Si 0.28 -5.60 -10.74; N -5.58 2.12 10.58; Rh -6.75 5.36 -8.59; Si -2.43 -5.39 10.70; N 3.59 4.63 10.76; N 5.98 -1.78 10.59; Si -3.61 4.80 -10.74; Rh -8.08 3.07 -8.78; N 7.82 -5.62 7.74; N -3.13 5.67 10.58; N -7.85 3.18 9.18; Si 4.64 -4.59 10.70; N 8.05 -3.15 9.20; Si 7.35 -4.77 9.18; Si -6.10 2.97 -10.74; Si 6.87 -1.76 -10.67; N -5.38 4.60 -10.84; N 5.69 -4.81 -10.63; N -7.77 3.15 -10.76; N 8.06 -3.15 -10.76; Rh -9.42 5.31 -8.65; Si 7.44 -4.87 -10.67; N 7.90 -5.64 10.59"}, "notes_on_the_results": {"doubts": ["In PBEsol, at the interface, there's no value. Another form or spin state lies over 0.05 eV below r²SCAN's lowest there, in that method."]}, "run_times": ["relaxations with the learned potential PET-MAD, which propose the guest's sites, 3 runs (108 to 293 atoms): 60 to 388 s each on 16 vCPUs (AMD EPYC, Intel Xeon).", "r²SCAN relaxation, 3 runs (108 to 109 atoms): 135 to 390 s each on 8 vCPUs (AMD EPYC, Intel Xeon).", "r²SCAN single point, with a search for lower electronic states, in the DFT code, 3 runs (108 to 293 atoms): 35 to 326 s each on one H200.", "r²SCAN single point, with a search for lower electronic states, in the DFT code (108 atoms): 315 s on 16 vCPUs (AMD EPYC).", "PBEsol stresses of the perfect crystal, for its lattice, in the DFT code (1 atoms): 6 s on 16 vCPUs (AMD EPYC).", "PBEsol single point, with a search for lower electronic states, in the DFT code (108 atoms): 144 s on 16 vCPUs (AMD EPYC).", "PBEsol single point, with a search for lower electronic states, in the DFT code, 4 runs (108 to 294 atoms): 25 to 78 s each on one H100.", "RPBE stresses of the perfect crystal, for its lattice, in the DFT code (1 atoms): 5 s on 16 vCPUs (AMD EPYC).", "RPBE single point, with a search for lower electronic states, in the DFT code (108 atoms): 782 s on 16 vCPUs (Intel Xeon).", "RPBE single point, with a search for lower electronic states, in the DFT code, 3 runs (108 to 293 atoms): 24 to 97 s each on one H200.", "r²SCAN relaxation, 10 runs (293 atoms): 298 to 501 s each on 16 vCPUs (AMD EPYC, Intel Xeon).", "r²SCAN single point, with a search for lower electronic states, in the DFT code, 7 runs (293 atoms): 2,316 to 8,373 s each on 32 vCPUs (AMD EPYC, Intel Xeon).", "PBEsol single point, with a search for lower electronic states, in the DFT code, 2 runs (293 atoms): 42 to 79 s each on one H200.", "RPBE single point, with a search for lower electronic states, in the DFT code, 3 runs (293 to 294 atoms): 53 to 94 s each on one H100.", "r²SCAN relaxation, 6 runs (293 to 294 atoms): 17 to 53 s each on one H100.", "r²SCAN single point, with a search for lower electronic states, in the DFT code, 2 runs (293 to 294 atoms): 224 to 342 s each on one H100."]}